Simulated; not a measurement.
{"formula": "Bi4O5I2", "space_group": "P2_1", "property": "effective masses", "method": {"name": "r²SCAN without spin–orbit coupling or phonons, as the bare bands' conductivity masses, averaged over each edge's carriers at 300 K", "program": "The DFT code and BoltzTraP2 26.3.1"}, "notes": ["A carrier's mass is the harmonic mean over directions.", "The distance to the next band is the least at one k-point, among the states within 0.1 eV of the edge.", "Spin–orbit coupling on its heavy atoms can change the masses markedly.", "Values are capped at 50 mₑ. A heavier mass is only rough, and the interpolation's noise can make it far too light.", "Coordinates of k are in the reciprocal axes of the conventional cell.", "The remaining notes are on the crystal's structure and ground state.", "With spin–orbit coupling a gap in r²SCAN is usually too narrow, so it needn't be nearer the real one than the gap without."], "caution": "Some of these results are doubtful; see the notes after them.", "structure": {"cell": {"a": 11.437, "b": 5.74, "c": 15.093, "beta": 100.44}, "sites": [["Bi", "2a", 0.0745, 0, 0.2132], ["Bi", "2a", 0.0891, 0.0294, 0.957], ["Bi", "2a", 0.1213, 0.9126, 0.7031], ["Bi", "2a", 0.233, 0.4294, 0.3617], ["Bi", "2a", 0.2293, 0.4679, 0.1126], ["Bi", "2a", 0.27, 0.4143, 0.8533], ["Bi", "2a", 0.4081, 0.9193, 0.296], ["Bi", "2a", 0.427, 0.917, 0.5398], ["O", "2a", 0.0556, 0.366, 0.2788], ["O", "2a", 0.0803, 0.7049, 0.0875], ["O", "2a", 0.0828, 0.2025, 0.0931], ["O", "2a", 0.1403, 0.1549, 0.8092], ["O", "2a", 0.1375, 0.655, 0.8043], ["O", "2a", 0.1809, 0.3802, 0.9638], ["O", "2a", 0.2566, 0.165, 0.2574], ["O", "2a", 0.2546, 0.6803, 0.2597], ["O", "2a", 0.4239, 0.1557, 0.4192], ["O", "2a", 0.4252, 0.6768, 0.4197], ["I", "2a", 0.1015, 0.8878, 0.4383], ["I", "2a", 0.2753, 0.41, 0.615], ["I", "2a", 0.3775, 0.8998, 0.0437], ["I", "2a", 0.445, 0.9119, 0.7776]], "relaxed_in": "r²SCAN", "starting_structure": "a measured one from the Crystallography Open Database"}, "values": {"electron_mass_mₑ": 0.68, "electron_masses_by_direction_mₑ": {"along b": 0.36, "at 10° from [101]": 0.77, "at 6° from [10−1]": 2.8}, "electron_density_of_states_mass_mₑ": 0.83, "effective_density_of_conduction_states_at_300_K_per_cm3": 1.9e+19, "conduction_bottom_at": "zone-boundary point k = (0.5, 0, −0.5)", "distance_to_the_next_conduction_band_eV": 0.02, "hole_mass_mₑ": 4.2, "hole_masses_by_direction_mₑ": {"along b": 1.7, "at 4° from [101]": 9.1, "at 12° from [10−1]": "over 50"}, "hole_density_of_states_mass_mₑ": 6.2, "effective_density_of_valence_states_at_300_K_per_cm3": 3.9e+20, "valence_top_at": "near k = (0.06, 0.47, −0.08)", "distance_to_the_next_valence_band_eV": 0.0}, "ground_state": {"method": "r²SCAN", "program": "dft", "energy_above_hull_meV_per_atom": 0, "magnetic_order": "none"}, "notes_on_the_results": {"notes": ["Holes, whose edge lies at a point near k = (0.06, 0.47, −0.08): 1.68 mₑ along b, 9.08 at 4° from [101] and 71 at 12° from [10−1], with a harmonic mean of 4.17. Their density-of-states mass, with all bands and valleys, is 6.25 mₑ. At the edge's own wavevector, the next band lies 0.03 eV lower. Among the states within 0.1 eV of the edge, that vertical distance falls to zero.", "The remaining notes are on the crystal's structure and ground state.", "The ground state's band edges weren't searched for again with spin–orbit coupling, so its gap with that may be too wide.", "Without spin–orbit coupling, a wide gap in r²SCAN of an oxide of Bi is typically within about 10% of the measured edge of absorption."], "on_the_method": {"known_error": "We have no test on bands as narrow as its holes', whose masses depend strongly on the functional, and whose real carriers often hop as small polarons."}}, "run_times": {"this_property": ["r²SCAN single point with band energies, 7 runs (44 atoms, 12 k-points): from 14 s (bands at 1 k-point) to 11 min (bands at 320 k-points) on 16 vCPUs, summing to 29 min.", "BoltzTraP2, band interpolation and Boltzmann transport (44 atoms, 16 bands, 497 irreducible k-points): 11 s on 4 vCPUs (AMD EPYC).", "Together these used 7.8 vCPU-hours."]}}